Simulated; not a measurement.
{"formula": "Ta12O29(AsO4)", "space_group": "C2", "property": "magnetic moments under pressure", "method": {"name": "r²SCAN, from cells of slightly less and more volume with the shape and atoms relaxed, at 0 K", "program": "dft", "known_error": "In our tests of r²SCAN on three strongly magnetic metals, the net moment's fall with pressure was within 12% of the measured one in two of them, but three times too small in YFe₂, and in 29 crystals whose d ln m/d ln V was 1 or more, another meta-GGA found no magnetic order in half, and typically differed by a factor of two in the rest."}, "notes": ["The values leave out spin–orbit coupling.", "The remaining notes are on the crystal's structure and ground state.", "Without a U, r²SCAN can turn an insulating oxide or halide with moments into a metal.", "r²SCAN can give a metal moments that are too large, or that the real one lacks, and can choose the wrong order."], "caution": "Some of these results are doubtful; see the notes after them.", "values": {"log_moment_slope_with_log_volume": null, "hydrostatic_bulk_modulus_GPa": 194}, "structure": {"cell": {"a": 22.205, "b": 3.842, "c": 17.675, "beta": 123.46}, "sites": [["Ta", "4c", 0.0401, 0.0031, 0.2899], ["Ta", "4c", 0.0844, 0.0053, 0.6238], ["Ta", "4c", 0.1271, 0.0065, 0.9565], ["Ta", "4c", 0.1261, 0.5083, 0.2212], ["Ta", "4c", 0.2072, 1, 0.5346], ["Ta", "4c", 0.2504, 0.0114, 0.8685], ["As", "2a", 0, 0.2583, 0], ["O", "2b", 0, 0.0055, 0.5], ["O", "4c", 0.0228, 0.0044, 0.6733], ["O", "4c", 0.0324, 0.4927, 0.0953], ["O", "4c", 0.0464, 0.0038, 0.8424], ["O", "4c", 0.052, 0.5026, 0.2712], ["O", "4c", 0.0696, 0.0223, 0.0144], ["O", "4c", 0.083, 0.5052, 0.6216], ["O", "4c", 0.1061, 1.0013, 0.2293], ["O", "4c", 0.1251, 0.9995, 0.4074], ["O", "4c", 0.1487, 0.5136, 0.9916], ["O", "4c", 0.1491, 0.0034, 0.5784], ["O", "4c", 0.1722, 0.0073, 0.7505], ["O", "4c", 0.1815, 0.5126, 0.174], ["O", "4c", 0.194, 0.0189, 0.9199], ["O", "4c", 0.2044, 0.495, 0.3446], ["O", "4c", 0.223, 0.4991, 0.5211], ["O", "4c", 0.2251, 0.0127, 0.1014]], "relaxed_in": "r²SCAN", "starting_structure": "a guess, made by putting other elements into another crystal's structure, and relaxing or resizing it with learned potentials"}, "ground_state": {"method": "r²SCAN", "program": "dft", "energy_above_hull_meV_per_atom": 25, "magnetic_order": "ferromagnetic", "kind_of_order_is_decided_in_this_method": false}, "notes_on_the_results": {"notes": ["With 2% less and more volume (steps of 0.02 in ln V), and the shape and atoms relaxed, in the same magnetic order, the pressure changes by +3.99 and −3.77 GPa, which is a bulk modulus of 194 GPa. Each 1% of volume changes a by 0.37%, b by 0.27% and c by 0.36%, and the angles too.", "The moments are too weak for a slope, at 0.029 μB per atom. From the squeezed cell to the stretched one, the integral of the spin density's size is 0.028, 0.029 and 0.029 μB per atom.", "Its elastic constants didn't settle whether the structure is mechanically stable, and these results are for it with its symmetry kept.", "The remaining notes are on the crystal's structure and ground state.", "The magnetic order is undecided, since the lowest states are too close to rank with confidence.", "The ground state's Fermi level lies about 0.4 eV below a gap of about 2.8 eV, with 1 hole between them for every 46 atoms. A functional without exact exchange, or a high symmetry, can spread out a carrier that the real crystal traps."]}, "run_times": {"this_property": ["r²SCAN relaxation in a fixed cell, 7 runs (46 atoms, 180 k-points, spin-polarised): from 9.6 min (10 steps) to 20 min (9 steps) on 16 vCPUs (Intel Xeon), summing to 94 min."]}}